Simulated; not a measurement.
{"material": "amorphous SiO₂/largely crystalline HfO₂ with an oxide layer of Ac", "family": "dipole layers between amorphous silica and largely crystalline hafnia", "design": {"dopant": "Ac", "codopant": null, "share": 50}, "added_cations_1e14_per_cm2": {"Ac": 7.26}, "method": "Learned potentials made this structure. NEP89 quenched the two films, and PET-MAD relaxed them, and then, with every mass set to 25 u, melted the middle of the stack at 5000 K, held it at 3200 K for 4.5 ps, cooled it to 1400 K in 9 ps and then to 100 K, and relaxed it. r²SCAN at 500 eV (PAW, Γ point, dipole correction) then relaxed it for up to 12 steps, towards 0.12 eV/Å. Atoms tagged 0 stayed where the potentials put them, and those tagged 2 moved as one body. The undoped stacks' and crystalline oxides' values were calculated beforehand in the DFT code, with the same PAW files. A threshold shift is the vacuum step of a blank, which is the same stack with a layer of HfO₂, less this stack's.", "check_against_measurements": "This method missed its check: for six elements, differences between mean shifts were 0.32 V off, where 0.25 was allowed and predicting no change gives 0.44. That supports a large change's direction, and not its size. The other quantities are unchecked. No measured shift was compared for Ac.", "limits": "There is no silicon channel, gate metal or fixed charge, and the layer was put at the interface by hand. The potentials have no explicit long-range electrostatics. PET-MAD's energies favour large dipoles more than r²SCAN's do, so it probably exaggerates differences between layers. The slab's free faces can set its gap. The melt's height is fixed by an assumed volume for each oxide, which the added thickness mostly repeats.", "note": "This is one small glass. Its step scatters from glass to glass by 0.6 to 1.2 V, depending on the layer, so only the mean of many is a prediction. A state's shares are as the DFT code divides it among the atoms, and another division would give other shares.", "zero_of_the_shifts": "The blank only adds HfO₂ to HfO₂, which should shift nothing, yet its vacuum step lies 0.26 ± 0.05 V from that of the stack with no layer, for an unknown cause. So the zero of these shifts is unsure by about that much, and those from the blank were mostly more negative than the measured ones.", "threshold_shift_of_all_cells_V": {"mean": -0.705, "standard_error": 0.076, "cells": 128, "mean_from_the_stack_with_no_layer": -0.44}, "r2SCAN": {"vacuum_step_hafnia_less_silica_eV": -0.279, "slab_gap_eV": 4.092, "highest_filled_state_shares": {"O": 0.95, "Si": 0.0, "Hf": 0.05, "Ac": 0.0}, "lowest_empty_state_shares": {"O": 0.68, "Si": 0.08, "Hf": 0.06, "Ac": 0.17}, "threshold_shift_V": -1.512, "largest_force_left_eV_per_angstrom": 0.209, "dopants": {"Ac": {"effective_coordination_number": 5.75, "oxygen_bond_angstrom": 2.53, "share_of_its_oxygens_on_Si": 0.39, "share_of_its_oxygens_on_Hf": 0.72}}, "Si_O_Si_bridges": 42, "oxygens_on_one_Si": 12, "O_O_bonds": 0}, "structure_from_the_learned_potentials": {"cell_angstrom": [10.5, 10.5, 30.0], "elements": "O O Si O Si O Si O O O O Si O Si O O Si O O O O O O Si O O O O Si O O O Si Si Si O O Si O O Si O Si O O Si Si O O Si O Si Si O Si Si O O O O O O O O O O O Si O O Si Si Hf O O Hf O Hf Hf O O O O O O Hf O Hf O O O O O Hf Hf O Hf Hf O O Hf Hf O O Hf Hf Hf O O Hf O Hf O O O O O O Hf Hf O O O Hf O Hf O O O O O O O O O O O O Hf O O O Hf Hf Ac Ac Ac O Ac O O O Ac O Ac Ac O O O O O Ac O O", "tags": "11100011000100101010111111001111011110100100110001010000101110011011010122222211221222221121222212211121121121211122221212121121112111112112112111111111111111111111", "positions_angstrom": [[8.958, 4.598, 9.97], [3.703, 5.616, 9.868], [1.312, 7.36, 11.435], [10.055, 2.446, 9.067], [4.059, 4.326, 6.117], [10.076, 6.903, 7.909], [5.44, 10.262, 15.791], [5.371, 2.521, 12.331], [9.13, 8.247, 6.03], [6.52, 6.773, 7.872], [8.006, 0.011, 5.962], [2.064, 10.326, 11.9], [5.602, 4.932, 6.051], [1.937, 6.441, 5.809], [1.44, 7.366, 9.814], [5.473, 0.71, 6.7], [5.018, 6.229, 10.562], [7.048, 4.171, 8.104], [7.58, 7.153, 12.384], [9.766, 10.467, 7.815], [6.383, 0.24, 11.594], [5.516, 7.718, 9.994], [2.709, 0.322, 13.27], [3.447, 1.558, 9.553], [3.023, 3.087, 9.849], [10.18, 7.438, 11.613], [3.003, 5.303, 5.271], [2.064, 6.485, 7.435], [9.38, 0.22, 11.742], [4.821, 6.412, 12.146], [1.157, 4.605, 9.228], [3.898, 10.02, 16.324], [3.913, 1.186, 6.544], [8.662, 7.916, 11.48], [7.394, 4.152, 9.68], [8.949, 0.351, 10.221], [2.186, 8.697, 11.861], [9.46, 9.825, 6.325], [6.348, 5.21, 10.409], [7.665, 1.368, 8.157], [1.809, 9.397, 6.067], [8.094, 7.953, 9.934], [6.841, 5.403, 7.049], [6.835, 9.361, 8.076], [8.628, 9.384, 12.256], [10.412, 3.781, 9.894], [6.793, 7.977, 8.931], [0.389, 10.054, 5.541], [3.007, 0.001, 5.834], [6.034, 1.684, 11.052], [3.948, 2.685, 5.825], [2.821, 4.495, 9.063], [1.074, 7.456, 8.27], [0.328, 6.162, 5.504], [9.141, 1.09, 8.831], [9.542, 6.713, 6.382], [0.472, 0.123, 11.865], [3.537, 4.511, 7.598], [5.042, 1.525, 9.793], [7.184, 2.775, 10.53], [1.853, 6.17, 12.338], [3.166, 1.264, 7.989], [1.465, 8.93, 7.63], [0.3, 3.269, 11.388], [3.912, 2.882, 14.509], [2.218, 7.992, 5.305], [9.011, 1.564, 12.554], [5.281, 2.214, 13.951], [8.254, 5.712, 6.269], [2.727, 0.509, 10.564], [6.946, 0.243, 7.206], [10.106, 2.758, 12.755], [9.828, 8.947, 24.291], [2.825, 2.45, 22.723], [8.073, 4.854, 24.718], [8.077, 1.04, 23.203], [9.823, 2.452, 22.72], [4.576, 1.04, 23.206], [10.101, 3.957, 15.348], [8.098, 1.201, 21.132], [2.825, 7.698, 22.706], [1.076, 10.092, 24.723], [8.985, 2.963, 16.499], [8.079, 10.096, 24.724], [9.827, 5.17, 22.903], [6.327, 8.949, 24.295], [6.325, 10.424, 22.914], [1.078, 6.285, 23.186], [1.638, 6.693, 16.487], [8.233, 6.271, 21.058], [4.573, 10.095, 24.729], [1.327, 9.435, 17.3], [9.832, 7.698, 22.703], [2.827, 3.703, 24.304], [6.326, 3.706, 24.299], [8.074, 2.41, 24.675], [4.414, 5.286, 19.343], [9.825, 3.704, 24.302], [9.828, 10.424, 22.908], [6.194, 8.886, 15.319], [7.281, 6.895, 19.317], [3.019, 8.169, 17.207], [4.578, 2.408, 24.679], [4.59, 3.808, 20.766], [9.972, 5.334, 20.261], [1.076, 1.039, 23.202], [9.88, 2.131, 20.566], [1.057, 6.337, 21.051], [1.076, 7.649, 24.662], [2.896, 2.531, 20.526], [1.077, 4.848, 24.72], [5.696, 6.868, 16.307], [3.161, 9.126, 19.258], [4.348, 6.63, 20.873], [6.326, 5.171, 22.898], [8.079, 7.656, 24.657], [6.322, 2.451, 22.719], [2.828, 5.168, 22.906], [2.555, 7.665, 20.59], [8.077, 6.289, 23.184], [3.847, 7.446, 15.45], [4.578, 4.852, 24.72], [4.984, 7.898, 17.895], [2.826, 8.946, 24.294], [1.226, 1.195, 21.064], [1.749, 5.03, 17.69], [1.072, 2.405, 24.676], [6.435, 4.988, 19.427], [10.016, 0.606, 19.201], [10.407, 5.199, 18.241], [6.328, 7.701, 22.705], [6.945, 8.758, 19.767], [2.946, 3.945, 18.881], [4.86, 5.217, 17.252], [8.59, 3.721, 20.293], [6.146, 0.727, 16.852], [4.58, 7.655, 24.657], [5.746, 5.749, 14.629], [6.585, 3.193, 20.716], [2.826, 10.423, 22.91], [6.332, 2.162, 19.128], [4.401, 1.191, 21.066], [4.577, 6.287, 23.185], [1.43, 10.401, 19.128], [2.298, 1.322, 15.348], [5.276, 10.418, 19.192], [5.74, 8.84, 12.788], [2.786, 1.332, 18.856], [9.098, 9.186, 20.777], [9.296, 7.286, 19.146], [0.717, 3.669, 20.407], [9.457, 5.774, 15.36], [3.239, 5.553, 14.139], [9.279, 3.981, 13.408], [9.822, 7.479, 16.821], [7.083, 4.863, 13.017], [2.71, 6.596, 18.769], [1.559, 3.886, 16.039], [5.292, 0.594, 14.327], [6.551, 2.934, 14.597], [7.476, 6.717, 17.291], [6.756, 3.216, 17.037], [0.608, 2.451, 13.985], [0.964, 8.97, 20.47]]}, "structure_after_r2SCAN": {"cell_angstrom": [10.5, 10.5, 30.0], "elements": "O O Si O Si O Si O O O O Si O Si O O Si O O O O O O Si O O O O Si O O O Si Si Si O O Si O O Si O Si O O Si Si O O Si O Si Si O Si Si O O O O O O O O O O O Si O O Si Si Hf O O Hf O Hf Hf O O O O O O Hf O Hf O O O O O Hf Hf O Hf Hf O O Hf Hf O O Hf Hf Hf O O Hf O Hf O O O O O O Hf Hf O O O Hf O Hf O O O O O O O O O O O O Hf O O O Hf Hf Ac Ac Ac O Ac O O O Ac O Ac Ac O O O O O Ac O O", "tags": "11100011000100101010111111001111011110100100110001010000101110011011010122222211221222221121222212211121121121211122221212121121112111112112112111111111111111111111", "positions_angstrom": [[8.988, 4.656, 9.894], [3.73, 5.612, 9.863], [1.1, 7.382, 11.45], [10.055, 2.446, 9.067], [4.059, 4.326, 6.117], [10.076, 6.903, 7.909], [5.638, 10.931, 15.75], [5.269, 2.713, 12.14], [9.13, 8.247, 6.03], [6.52, 6.773, 7.872], [8.006, 0.011, 5.962], [2.074, 10.417, 11.842], [5.602, 4.932, 6.051], [1.937, 6.441, 5.809], [1.348, 7.359, 9.829], [5.473, 0.71, 6.7], [5.013, 6.3, 10.57], [7.048, 4.171, 8.104], [7.335, 7.775, 12.362], [9.766, 10.467, 7.815], [6.437, 0.389, 11.66], [5.471, 7.754, 9.91], [2.904, 0.249, 13.172], [3.522, 1.563, 9.538], [3.047, 3.072, 9.849], [9.958, 7.348, 11.591], [3.003, 5.303, 5.271], [2.064, 6.485, 7.435], [9.519, 0.47, 11.748], [4.777, 6.559, 12.129], [1.186, 4.592, 9.153], [4.17, 10.653, 16.466], [3.913, 1.186, 6.544], [8.593, 8.222, 11.482], [7.413, 4.223, 9.685], [8.996, 0.389, 10.241], [1.827, 8.813, 11.827], [9.46, 9.825, 6.325], [6.401, 5.322, 10.416], [7.665, 1.368, 8.157], [1.809, 9.397, 6.067], [8.096, 8.082, 9.91], [6.841, 5.403, 7.049], [6.835, 9.361, 8.076], [9.027, 9.571, 12.33], [10.422, 3.815, 9.849], [6.793, 7.977, 8.931], [0.389, 10.054, 5.541], [3.007, 0.001, 5.834], [6.062, 1.795, 11.027], [3.948, 2.685, 5.825], [2.846, 4.487, 9.078], [1.074, 7.456, 8.27], [0.328, 6.162, 5.504], [9.141, 1.09, 8.831], [9.542, 6.713, 6.382], [0.625, 0.635, 11.82], [3.537, 4.511, 7.598], [5.121, 1.548, 9.723], [7.235, 2.832, 10.487], [1.717, 6.282, 12.407], [3.166, 1.264, 7.989], [1.465, 8.93, 7.63], [0.353, 3.396, 11.347], [3.878, 3.397, 14.303], [2.218, 7.992, 5.305], [9.041, 1.776, 12.551], [5.25, 2.716, 13.77], [8.254, 5.712, 6.269], [2.87, 0.443, 10.512], [6.946, 0.243, 7.206], [10.138, 2.976, 12.735], [9.714, 9.994, 24.011], [2.711, 3.496, 22.442], [7.96, 5.9, 24.438], [7.963, 2.086, 22.922], [9.709, 3.499, 22.439], [4.462, 2.086, 22.926], [10.111, 4.492, 15.163], [8.013, 2.219, 20.828], [2.711, 8.744, 22.426], [0.962, 11.138, 24.443], [9.025, 3.592, 16.383], [7.966, 11.143, 24.443], [9.713, 6.217, 22.623], [6.213, 9.995, 24.015], [6.211, 11.471, 22.633], [0.964, 7.332, 22.906], [1.589, 7.462, 16.247], [8.09, 7.358, 20.75], [4.459, 11.142, 24.448], [1.435, 10.353, 16.927], [9.718, 8.745, 22.423], [2.713, 4.75, 24.024], [6.212, 4.753, 24.019], [7.96, 3.457, 24.395], [4.327, 6.269, 19.066], [9.711, 4.751, 24.021], [9.714, 11.471, 22.627], [6.324, 9.519, 15.298], [7.096, 7.876, 18.982], [2.939, 8.911, 17.038], [4.464, 3.455, 24.399], [4.506, 4.823, 20.569], [9.784, 6.397, 19.888], [0.962, 2.085, 22.921], [9.795, 3.158, 20.235], [0.877, 7.341, 20.766], [0.962, 8.696, 24.381], [2.868, 3.487, 20.265], [0.963, 5.894, 24.439], [5.612, 7.556, 16.146], [3.107, 9.952, 18.943], [4.194, 7.571, 20.669], [6.212, 6.218, 22.618], [7.965, 8.702, 24.377], [6.208, 3.497, 22.438], [2.714, 6.215, 22.625], [2.433, 8.596, 20.339], [7.963, 7.335, 22.904], [3.889, 8.285, 15.253], [4.464, 5.899, 24.439], [5.051, 8.207, 18.033], [2.712, 9.993, 24.013], [1.133, 2.266, 20.783], [1.604, 5.822, 17.546], [0.958, 3.452, 24.396], [6.324, 5.927, 19.155], [10.011, 1.609, 18.88], [10.205, 6.143, 17.847], [6.214, 8.748, 22.425], [6.912, 9.776, 19.397], [2.897, 4.846, 18.701], [4.483, 5.957, 16.901], [8.473, 4.753, 20.051], [6.371, 1.482, 16.686], [4.466, 8.701, 24.377], [5.831, 6.311, 14.636], [6.465, 4.197, 20.433], [2.712, 11.469, 22.63], [6.147, 3.171, 18.85], [4.331, 2.196, 20.824], [4.463, 7.334, 22.904], [1.385, 11.343, 18.834], [2.425, 1.627, 15.18], [5.204, 11.39, 18.969], [5.329, 9.198, 12.902], [2.772, 2.221, 18.594], [9.012, 10.168, 20.444], [9.172, 8.254, 18.751], [0.562, 4.718, 19.877], [9.181, 6.208, 14.969], [3.233, 5.933, 14.26], [9.309, 4.241, 13.256], [9.63, 8.089, 16.348], [7.275, 5.472, 13.03], [2.514, 7.458, 18.562], [1.525, 4.68, 15.875], [5.213, 1.14, 14.298], [6.516, 3.49, 14.348], [7.419, 7.335, 17.017], [6.767, 4.107, 16.774], [0.612, 2.753, 14.008], [0.938, 10.012, 20.24]]}, "run_times": ["melt and quench of 2 cells with the learned potential PET-MAD, 64 runs (164 atoms): 2,915 to 5,634 s each on 4 vCPUs (AMD EPYC, Intel Xeon).", "r²SCAN relaxation, 128 runs (164 atoms): 361 to 2,056 s each on 16 vCPUs (AMD EPYC, Intel Xeon).", "HSE06 single point, 4 runs (164 atoms): 862 to 1,192 s each on 16 vCPUs (AMD EPYC)."]}